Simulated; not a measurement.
{"formula": "Tl6SnCl8", "space_group": "R-3", "property": "relaxed structure and formation energy", "method": {"name": "r²SCAN+rVV10", "program": "our DFT code"}, "notes": ["A learned potential took the relaxation's first steps, and DFT finished it. No distortion of lower symmetry was looked for, except any that an order of spins or orbitals brings, so the crystal may be unstable against one.", "The values with spin–orbit coupling rest on a further run, with no atom moved. All the others leave it out. In our tests on six compounds, our DFT code and VASP differed by 0.01 eV per atom on average in the coupling's effect on the formation energy.", "The hull is built from a list of measured and predicted phases of these elements, in the same method. Most of those were relaxed by a learned potential and then loosely by DFT, which in a few left the potential's cell as it was.", "Without spin–orbit coupling, which lowers free atoms of Tl, Pb, Bi and Po, the cohesive energy is too high.", "A label such as Cl1 counts that element's sites, in the structure's order.", "The formation energy is relative to hcp Tl, grey Sn and Cl₂ molecules.", "Our list of phases has no other structure of this formula, so none was compared.", "Without spin–orbit coupling, the gap in r²SCAN+rVV10 of a halide of Tl or Pb is typically about 10% too narrow.", "With spin–orbit coupling a gap in r²SCAN+rVV10 is usually too narrow, so it needn't be nearer the real one than the gap without."], "values": {"formation_energy_eV_per_atom": -1.182, "energy_above_hull_meV_per_atom": 41, "cohesive_energy_eV_per_atom": 3.05, "band_gap_eV": 3.04, "gap_is_direct": false, "least_direct_gap_eV": 3.08, "density_g_per_cm3": 5.82, "volume_Å3_per_atom": 30.98, "magnetic_order": "none", "formation_energy_with_spin_orbit_eV_per_atom": -1.109, "band_gap_with_spin_orbit_eV": 2.79, "least_direct_gap_with_spin_orbit_eV": 2.86, "dimensions_of_bonding": 3, "is_polar": false, "nearest_neighbours_Å": {"Sn–Cl": 2.82, "Tl–Cl": 3.1}, "neighbours": {"Tl": "7 Cl at 3.10 to 3.37 Å and 1 Tl at 3.55 Å", "Sn": "6 Cl at 2.82 Å [SnCl₆ octahedron]", "Cl1": "6 Tl (3 at 3.10 and 3 at 3.35 Å)", "Cl2": "1 Sn at 2.82 Å and 5 Tl at 3.16 to 3.37 Å"}, "shortest_distances_of_other_pairs_Å": {"Tl–Sn": 3.99}, "lowest_mixture_of_other_formulas": [{"formula": "Tl3SnCl5", "space_group": "P4_1", "share_of_atoms": 0.6, "formation_energy_eV_per_atom": -1.229, "structure_is_by_analogy": true}, {"formula": "TlCl", "space_group": "Pm-3m", "share_of_atoms": 0.4, "formation_energy_eV_per_atom": -1.214, "structure_is_from": "the Materials Project"}], "energy_above_that_mixture_meV_per_atom": 41}, "structure": {"cell": {"a": 9.321, "c": 18.527}, "sites": [["Tl", "18f", 0.0138, 0.4038, 0.9195], ["Sn", "3a", 0, 0, 0], ["Cl", "6c", 0, 0, 0.3299], ["Cl", "18f", 0.0012, 0.2506, 0.0855]], "relaxed_in": "r²SCAN+rVV10", "before_relaxation": {"source": "a calculated one from the Alexandria database", "space_group": "R-3", "cell": {"a": 9.577, "c": 18.965}, "sites": [["Tl", "18f", 0.0239, 0.405, 0.9197], ["Sn", "3a", 0, 0, 0], ["Cl", "6c", 0, 0, 0.3273], ["Cl", "18f", 0.0046, 0.249, 0.0848]]}}, "notes_on_the_results": {"notes": ["Through its 7 Cl, Tl shares faces with 3 Tl and 1 Sn, edges with 7 Tl, and corners with 6 Tl and 2 Sn. Through its 6 Cl, Sn shares faces with 6 Tl, and corners with 12 Tl.", "The relaxed crystal is itself among the listed phases, one from Alexandria.", "No moments survive from a start with parallel spins.", "The band gap is indirect, from the zone-boundary point k = (0.5, 0, 0.5) to a point near k = (0.59, −0.35, 0.82). At their nearest, the two edges' k-points lie 0.27 Å⁻¹ apart. The least direct gap lies at the zone-boundary point k = (0.5, 0, 0.5). Here k is in the reciprocal axes of the conventional cell."], "on_the_method": {"known_error": "On compounds with a large volume per atom in our tests, it missed measured formation enthalpies by 0.06 eV per atom and volumes by 1.7% on average. Its competing phases and elements may have used any of our builds. Put on one zero, their energies agreed within 0.13 meV per atom in nine of ten, but about one magnetic run in fifty ended in another state."}}, "run_times": {"relaxation_and_ground_state": ["The learned potential PET-MAD, first guess at the structure, which DFT may not use (15 atoms): 13 s on 4 vCPUs (Intel Xeon).", "Our DFT code, r²SCAN+rVV10 single point, 2 runs (15 atoms, 3×3×3 k-mesh): 10 s and 18 s (spin-polarised) on 4 vCPUs (Intel Xeon).", "Our DFT code, r²SCAN+rVV10 relaxation, 2 runs (15 atoms): 7 s (3×3×3 k-mesh, 6 steps) and 10 s (80 k-points, 2 steps) on 16 vCPUs (Intel Xeon).", "Our DFT code, r²SCAN+rVV10 single point with band energies, 3 runs (15 atoms, 3×3×3 k-mesh): from 7 s (bands at 30 k-points) to 13 s (bands at 52 k-points) on 16 vCPUs (Intel Xeon), summing to 30 s.", "Our DFT code, r²SCAN+rVV10+SOC single point with band energies, 2 runs (15 atoms, 3×3×3 k-mesh): 14 s (bands at 10 k-points) and 18 s (with a search for the band edges over many further k-points) on 16 vCPUs (Intel Xeon).", "Together these used 24 vCPU-minutes."]}}